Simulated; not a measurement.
{"formula": "Rb2VOF4", "space_group": "Pna2_1", "property": "relaxed structure and formation energy", "method": {"name": "r²SCAN+U (U = 1 eV on V)", "program": "dft", "known_error": "On oxides and halides with a U in our tests, it missed measured formation enthalpies by 0.03 eV per atom and volumes by 1% on average. Its competing phases and elements may have used any of our builds. Put on one zero, their energies agreed within 0.13 meV per atom in nine of ten, but about one magnetic run in fifty ended in another state."}, "notes": ["A learned potential took the relaxation's first steps, and DFT finished it. No distortion of lower symmetry was looked for, except any that an order of spins or orbitals brings, so the crystal may be unstable against one.", "The hull is built from a list of measured and predicted phases of these elements, in the same method. Most of those were relaxed by a learned potential and then loosely by DFT, which in a few left the potential's cell as it was.", "The energies of the metals with a U, and of O₂, F₂ and Cl₂, each have a shift that is fitted to measured formation enthalpies.", "In our tests on fluorides of Cr and Co, the method favoured the metal's higher valence by about 0.2 eV per metal atom, which bears on the energy above the hull.", "A label such as Rb1 counts that element's sites, in the structure's order.", "The formation energy is relative to bcc Rb, V's fitted energy, O₂'s fitted energy and F₂'s fitted energy.", "In our tests on five chlorides and bromides, the gap in r²SCAN with a U was up to 1.5 eV too narrow. We have tested no fluoride, whose gap may be several eV too narrow.", "r²SCAN+U can choose the wrong magnetic order, or give one to a crystal that really has none.", "A U can give moments to a compound with one d electron that really has none, as it does the metal SrVO₃, and VO₂, whose ions really pair."], "caution": "Some of these results are doubtful; see the notes after them.", "structure": {"cell": {"a": 7.569, "b": 11.886, "c": 5.845}, "sites": [["Rb", "4a", 0.0131, 0.2215, 0], ["Rb", "4a", 0.1685, 0.4124, 0.4966], ["V", "4a", 0.1804, 0.0698, 0.52], ["O", "4a", 0.1925, 0.6195, 0.2172], ["F", "4a", 0.0011, 0.0016, 0.7183], ["F", "4a", 0.0193, 0.1903, 0.4785], ["F", "4a", 0.1944, 0.6161, 0.7538], ["F", "4a", 0.2199, 0.4215, 0.9842]], "relaxed_in": "r²SCAN+U (U = 1 eV on V)", "before_relaxation": {"source": "a guess, made by putting other elements into another crystal's structure, and relaxing or resizing it with learned potentials", "space_group": "Pna2_1", "cell": {"a": 7.674, "b": 11.94, "c": 5.899}, "sites": [["Rb", "4a", 0.0231, 0.2173, 0], ["Rb", "4a", 0.1825, 0.4103, 0.4976], ["V", "4a", 0.1888, 0.0703, 0.5176], ["O", "4a", 0.1848, 0.6186, 0.2168], ["F", "4a", 0.0057, 0.0026, 0.7016], ["F", "4a", 0.0304, 0.1907, 0.4758], ["F", "4a", 0.1895, 0.615, 0.7504], ["F", "4a", 0.2231, 0.4204, 0.9794]]}}, "values": {"formation_energy_eV_per_atom": -3.038, "energy_above_hull_meV_per_atom": 0, "band_gap_eV": 2.38, "gap_is_direct": true, "least_direct_gap_eV": 2.38, "density_g_per_cm3": 3.96, "volume_Å3_per_atom": 16.43, "magnetic_order": "ferromagnetic", "kind_of_order_is_decided_in_this_method": false, "net_moment_μB_per_formula_unit": 1.0, "dimensions_of_bonding": 3, "is_polar": true, "nearest_neighbours_Å": {"V–O": 1.61, "V–F": 1.9, "Rb–F": 2.8}, "neighbours": {"Rb1": "8 F at 2.80 to 3.09 Å and 2 O at 2.95 and 3.03 Å", "Rb2": "8 F at 2.86 to 3.17 Å and 2 O at 2.96 and 3.04 Å [1 more F at 3.54 Å]", "V": "1 O at 1.61 Å and 5 F (4 at 1.90 to 1.96 and 1 at 2.39 Å) [VOF₅ octahedron, uneven bonds, angles 78 to 101°]", "O": "1 V at 1.61 Å and 4 Rb at 2.95 to 3.04 Å", "F1": "2 V at 1.96 and 2.39 Å (169° apart) and 4 Rb at 2.94 to 3.17 Å", "F2, F3 and F4": "1 V at 1.90 to 1.93 Å and 4 Rb at 2.80 to 3.11 Å"}, "shortest_distances_of_other_pairs_Å": {"Rb–V": 3.55, "Rb–Rb": 3.84}, "lowest_mixture_of_other_formulas": [{"formula": "Rb3VF6", "space_group": "P2_1/c", "share_of_atoms": 0.417, "formation_energy_eV_per_atom": -3.147, "structure_is_by_analogy": true}, {"formula": "Rb2VF6", "space_group": "C2/m", "share_of_atoms": 0.281, "formation_energy_eV_per_atom": -3.175, "structure_is_by_analogy": true}, {"formula": "Rb2VO2F3", "space_group": "Pnma", "share_of_atoms": 0.167, "formation_energy_eV_per_atom": -2.826, "structure_is_by_analogy": true}, {"formula": "Rb2V3O8", "space_group": "P4bm", "share_of_atoms": 0.135, "formation_energy_eV_per_atom": -2.46, "structure_is_from": "the Materials Project"}], "energy_above_that_mixture_meV_per_atom": -30}, "notes_on_the_results": {"notes": ["The lowest orders that were compared lie within 1 meV per magnetic atom of each other, so in this method the crystal would order only below about 10 K, if at all, unless other pairs of spins couple more strongly.", "Through its 1 O and 5 F, V shares corners with 2 V (V–F–V 169°). That count leaves out Rb.", "Another structure of this formula, one from our own calculations in space group P4mm, lies 9 meV per atom above the crystal.", "The relaxed crystal is itself among the listed phases, one built by analogy with a form of K₂VOF₄.", "The magnetic order is undecided, since the lowest states are too close to rank with confidence.", "Occupations of the d shells' natural orbitals, out of 1 for each spin, with U = 1 eV on V: V, majority 0.99, 0.36, 0.28, 0.27, 0.21 and minority 0.31, 0.22 × 2, 0.20, 0.09.", "The electrons with a U may settle in several states, and this is the lowest that a search found in this cell.", "The band gap is direct, at a point near k = (0.5, 0.5, 0.06). Both edges of the gap belong to the majority spin. The valence bands are as high at the zone-boundary point k = (0, 0.5, 0), to within 0.01 eV. Here k is in the reciprocal axes of the conventional cell."]}, "run_times": {"relaxation_and_ground_state": ["The learned potential PET-OMat, first guess at the structure, which DFT may not use (32 atoms): 8 s on 4 vCPUs (AMD EPYC).", "r²SCAN+U single point, 6 runs (32 atoms): from 12 s (16 k-points, light settings) to 30 s (16 k-points, spin-polarised) on 4 vCPUs (AMD EPYC), summing to 2.1 min.", "r²SCAN+U single point, 16 runs (spin-polarised): from 8 s (32 atoms, 16 k-points, light settings) to 49 s (32 atoms, 80 k-points) on 16 vCPUs (AMD EPYC), summing to 4.8 min.", "r²SCAN+U search for the lowest filling of the orbitals, 2 runs (32 atoms, spin-polarised, light settings): 18 s (4 k-points) and 19 s (6 k-points) on 4 vCPUs (AMD EPYC).", "r²SCAN+U relaxation (32 atoms, 16 k-points, spin-polarised, 7 steps): 21 s on 16 vCPUs (AMD EPYC).", "r²SCAN+U single point with band energies, 3 runs (32 atoms, 80 k-points, spin-polarised): from 24 s (bands at 8 k-points) to 44 s (bands at 59 k-points) on 16 vCPUs (AMD EPYC), summing to 1.7 min.", "Together these used 2.0 vCPU-hours."]}}